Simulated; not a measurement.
{"material": "amorphous Ge₄₈Si₁₆S₃₆", "nominal_atomic_percent": {"Ge": 48.0, "S": 36.0, "Si": 16.0}, "how_its_cells_were_made": "A learned potential (a NEP) cooled 6 melts of about 100 atoms (starting temperature 1200 K) at 0.7 K/ps, under 0.3 GPa, and another, PET-MAD, annealed them. VASP, in r²SCAN+rVV10 without spin, then relaxed each glass's atoms and volume at 0 K. The melts were cooled under a load, which was chosen to bring six trial glasses near their measured densities. So fast a quench leaves more disorder than a real glass has, and the composition may really crystallise or unmix.", "cell": "Number 1 of 6. One cell's values scatter about the glass's.", "atoms_in_the_cell": {"Ge": 48, "S": 36, "Si": 16}, "structure": {"method": "A learned potential's quench, last relaxed in r²SCAN+rVV10 by our DFT code.", "cubic_cell_side_angstrom": 13.336, "positions_angstrom": {"Ge": [[9.84, 0.97, 4.36], [6.44, 4.15, 2.89], [1.56, 7.99, 1.76], [4.84, 0.53, 12.19], [2.11, 10.41, 1.62], [9.17, 10.63, 1.53], [2.6, 9.68, 8.61], [5.94, 12.22, 2.52], [3.24, 0.7, 0.83], [5.47, 9.97, 5.6], [6.58, 6.74, 2.85], [4.94, 8.41, 3.74], [2.34, 4.97, 5.11], [2.8, 12.75, 4.57], [3.73, 12.99, 7.95], [9.03, 1.13, 2.03], [11.35, 12.88, 8.43], [12.75, 6.85, 2.28], [2.47, 11.89, 9.84], [8.24, 3.37, 1.35], [10.3, 6.74, 2.26], [8.73, 8.74, 0.06], [8.94, 9.93, 3.91], [1.3, 12.56, 0.67], [7.1, 11.5, 4.57], [10.15, 4.34, 2.46], [9.68, 5.85, 5.75], [7.73, 3.09, 12.3], [8.21, 13.26, 5.89], [11.99, 6.72, 5.86], [3.34, 10.95, 6.31], [11.89, 12.89, 4.19], [11.02, 10.69, 4.98], [9.81, 11.6, 6.89], [4.56, 10.18, 2.05], [1.7, 9.45, 5.12], [8.71, 7.44, 3.96], [6.58, 7.64, 0.43], [8.59, 9.8, 8.17], [0.82, 12.27, 11.6], [7.46, 0.54, 12.0], [9.76, 3.53, 4.72], [4.33, 0.74, 3.03], [7.79, 12.69, 0.96], [9.28, 13.32, 10.13], [12.71, 9.1, 5.99], [2.7, 7.39, 3.98], [6.71, 1.87, 6.73]], "S": [[2.28, 7.41, 12.92], [11.86, 1.51, 7.25], [9.95, 6.89, 0.07], [1.41, 4.28, 10.91], [4.39, 4.43, 12.96], [4.32, 3.63, 5.74], [0.21, 12.06, 7.56], [8.52, 2.53, 7.98], [2.66, 4.13, 2.92], [10.01, 9.45, 11.46], [7.11, 10.6, 11.57], [5.87, 4.31, 9.53], [4.96, 9.13, 9.33], [12.72, 0.46, 10.9], [12.92, 5.64, 7.62], [13.07, 5.62, 4.19], [9.24, 4.09, 10.87], [4.05, 11.64, 11.54], [11.57, 2.72, 12.96], [7.45, 3.67, 4.93], [9.54, 7.78, 8.71], [11.45, 10.56, 1.22], [12.5, 6.79, 10.92], [3.75, 1.79, 10.64], [12.79, 9.16, 8.3], [13.26, 10.19, 11.56], [1.65, 1.16, 5.45], [4.97, 9.14, 0.1], [5.95, 12.43, 8.69], [1.85, 2.37, 0.22], [6.49, 6.91, 7.06], [1.18, 11.15, 3.61], [2.08, 7.21, 9.55], [6.61, 6.69, 11.71], [13.33, 5.21, 0.83], [13.16, 2.2, 2.77]], "Si": [[13.17, 0.26, 6.14], [6.06, 4.64, 11.65], [8.81, 10.94, 10.29], [10.92, 0.89, 0.54], [10.92, 13.03, 11.87], [6.39, 8.98, 7.56], [12.69, 0.25, 1.97], [5.58, 11.02, 10.18], [12.13, 3.58, 1.46], [8.01, 4.25, 9.13], [8.42, 6.22, 7.78], [2.92, 3.24, 11.99], [11.45, 10.82, 12.44], [4.36, 3.17, 3.71], [1.22, 6.38, 11.41], [13.3, 7.21, 8.98]]}}, "density": {"method": "The volume that VASP's r²SCAN+rVV10 gave after the learned potential's quench.", "known_error": "It was about 4% under the measured density in 32 chalcogenide glasses and films.", "g_per_cm3": 3.56}, "thermal_conductivity": {"method": "Calculated by the harmonic theory of Allen and Feldman, in r²SCAN+rVV10 without spin, by our plane-wave PAW DFT code. That relaxed the cell's atoms again at its volume, to 0.003 eV/Å, and found its force constants by perturbation theory, at 300 eV and Γ. They were interpolated to 4×4×4 wavevectors, with the long-ranged forces of the Born charges. A mode's diffusivity sums its couplings to the others by the heat flux, and we gave that sum's delta function a Gaussian's standard deviation of 0.66 meV, which is four spacings of the lower half of the modes. The modes have Bose–Einstein statistics, and the structure is frozen at every temperature. Anharmonicity, the long free paths of sound waves, any electrons' heat and a film's interfaces are left out.", "known_error": "It usually reads low, and it failed its check on changes. For about 35 chalcogenide glasses and films at room temperature, it gave a median of about 0.75 of the measured value, and 0.6 to 1.15 for eight in ten. Most bulk selenides read about 0.7, as did Ge₂Sb₂Te₅, the best-measured film, while one laboratory's films and two Te-rich glasses mostly read high. It followed the changes among bulk Ge–Ga–Se glasses, but among like tellurides it did worse than assuming none. Other temperatures are unchecked, and many such glasses soften or crystallise below 600 K.", "at_300_k_w_per_m_k": 0.293, "along_x_y_and_z_at_300_k_w_per_m_k": [0.296, 0.302, 0.283], "by_temperature_w_per_m_k": {"100 K": 0.239, "150 K": 0.269, "200 K": 0.282, "250 K": 0.289, "300 K": 0.293, "400 K": 0.298, "500 K": 0.3, "600 K": 0.301}}, "dielectric_response": {"method": "Perturbation theory in r²SCAN+rVV10 by our DFT code, on one shifted k-point, with the ions' part from the harmonic modes at Γ. One soft mode can dominate that part in a cell.", "known_error": "These weren't checked against measurements, and defect levels in a quenched cell's gap can inflate them. In 99 chalcogenide cells the electronic constant was a median 6% above that of a method in VASP, and the static one 9%. In this cell, the program warned that the k-points may be too few for this response.", "electronic_dielectric_constant": 12.8, "static_dielectric_constant": 18.5, "mean_born_charges_e": {"Ge": 0.74, "S": -1.98, "Si": 2.23}}, "run_times": ["r²SCAN+rVV10 relaxation, perturbation theory with a field and Allen–Feldman sums in our DFT code (100 atoms): 513 s on 16 vCPUs (AMD EPYC)."]}